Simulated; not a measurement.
{"formula": "C34H30O8", "space_group": "P-1", "property": "electric field gradients and quadrupole couplings", "method": {"name": "r²SCAN+rVV10", "program": "dft", "known_error": "In our tests on 74 crystals, 83 quadrupole couplings of various elements lay typically 10% from the measured ones, and within 25% four times in five, though small ones can be far off."}, "notes": ["The gradients are for atoms at rest. Vzz is the tensor's principal value of largest size. A coupling is the size of eQVzz/h, for the isotope's tabulated quadrupole moment Q (Stone, IAEA, INDC(NDS)-0833, 2021). A site's number counts its element's sites in the structure's order.", "Our tests had no ²H. Where water or a CH₃, NH₃ or NH₄ group turns, a measured coupling is an average, and can be far smaller.", "The remaining notes are on the crystal's structure and ground state.", "In a crystal of molecules, the gap in r²SCAN+rVV10 was typically 35 to 45% narrower than by G₀W₀ in our tests."], "caution": "Some of these results are doubtful; see the notes after them.", "structure": {"cell": {"a": 8.979, "b": 9.502, "c": 9.79, "alpha": 69.82, "beta": 66.05, "gamma": 65.86}, "sites": [["C", "2i", 0.0088, 0.4289, 0.3466], ["C", "2i", 0.0185, 0.0372, 0.6481], ["C", "2i", 0.0953, 0.0456, 0.7551], ["C", "2i", 0.1387, 0.2518, -0.0045], ["C", "2i", 0.1429, 0.5571, 0.608], ["C", "2i", 0.1843, 0.4168, 0.2929], ["C", "2i", 0.2348, 0.5531, 0.2267], ["C", "2i", 0.3111, 0.2697, 0.3054], ["C", "2i", 0.3276, 0.1943, 0.9764], ["C", "2i", 0.3215, 0.5306, 0.5547], ["C", "2i", 0.3916, 0.6556, 0.4843], ["C", "2i", 0.3904, 0.9011, 0.7302], ["C", "2i", 0.4068, 0.5426, 0.1771], ["C", "2i", 0.4329, 0.3745, 0.5697], ["C", "2i", 0.4506, 0.6924, 0.1127], ["C", "2i", 0.4677, 0.6045, 0.8101], ["C", "2i", 0.4834, 0.2594, 0.253], ["H", "2i", 0.0006, 0.0581, 0.8673], ["H", "2i", 0.0317, 0.0624, 0.3055], ["H", "2i", 0.0863, 0.8544, 0.3684], ["H", "2i", 0.0643, 0.3197, 0.0851], ["H", "2i", 0.0947, 0.1503, 0.0268], ["H", "2i", 0.1139, 0.3263, 0.8888], ["H", "2i", 0.1149, 0.0235, 0.537], ["H", "2i", 0.1506, 0.1417, 0.7095], ["H", "2i", 0.1396, 0.6683, 0.2147], ["H", "2i", 0.2767, 0.1622, 0.3558], ["H", "2i", 0.3075, 0.7765, 0.4729], ["H", "2i", 0.3568, 0.1242, 0.0825], ["H", "2i", 0.3339, 0.6127, 0.8489], ["H", "2i", 0.4028, 0.1236, 0.8894], ["H", "2i", 0.3809, 0.2771, 0.6222], ["O", "2i", 0.2293, 0.8976, 0.7795], ["O", "2i", 0.3451, 0.8228, 0.0995], ["O", "2i", 0.3814, 0.3335, 0.927], ["O", "2i", 0.431, 0.0208, 0.6766]], "relaxed_in": "r²SCAN+rVV10", "starting_structure": "a measured one from the Crystallography Open Database"}, "values": {"sites": {"C1": {"Vzz_1e21_V_per_m2": -2.08, "asymmetry": 0.06}, "C2": {"Vzz_1e21_V_per_m2": 0.68, "asymmetry": 0.33}, "C3": {"Vzz_1e21_V_per_m2": 5.0, "asymmetry": 0.17}, "C4": {"Vzz_1e21_V_per_m2": 0.66, "asymmetry": 0.23}, "C5": {"Vzz_1e21_V_per_m2": -2.32, "asymmetry": 0.06}, "C6": {"Vzz_1e21_V_per_m2": 2.05, "asymmetry": 0.84}, "C7": {"Vzz_1e21_V_per_m2": 3.34, "asymmetry": 0.12}, "C8": {"Vzz_1e21_V_per_m2": 3.31, "asymmetry": 0.09}, "C9": {"Vzz_1e21_V_per_m2": 5.07, "asymmetry": 0.12}, "C10": {"Vzz_1e21_V_per_m2": 2.06, "asymmetry": 0.94}, "C11": {"Vzz_1e21_V_per_m2": 2.81, "asymmetry": 0.25}, "C12": {"Vzz_1e21_V_per_m2": -3.37, "asymmetry": 0.95}, "C13": {"Vzz_1e21_V_per_m2": 2.23, "asymmetry": 0.61}, "C14": {"Vzz_1e21_V_per_m2": 3.11, "asymmetry": 0.25}, "C15": {"Vzz_1e21_V_per_m2": 3.23, "asymmetry": 0.99}, "C16": {"Vzz_1e21_V_per_m2": 3.54, "asymmetry": 0.13}, "C17": {"Vzz_1e21_V_per_m2": 2.17, "asymmetry": 0.66}, "H1": {"Vzz_1e21_V_per_m2": 2.69, "asymmetry": 0.08, "isotope": "2H", "quadrupole_coupling_size_MHz": 0.186, "highest_NQR_line_MHz": 0.143}, "H2": {"Vzz_1e21_V_per_m2": 2.8, "asymmetry": 0.04, "isotope": "2H", "quadrupole_coupling_size_MHz": 0.194, "highest_NQR_line_MHz": 0.147}, "H3": {"Vzz_1e21_V_per_m2": 2.82, "asymmetry": 0.05, "isotope": "2H", "quadrupole_coupling_size_MHz": 0.195, "highest_NQR_line_MHz": 0.149}, "H4": {"Vzz_1e21_V_per_m2": 2.77, "asymmetry": 0.03, "isotope": "2H", "quadrupole_coupling_size_MHz": 0.192, "highest_NQR_line_MHz": 0.145}, "H5": {"Vzz_1e21_V_per_m2": 2.87, "asymmetry": 0.01, "isotope": "2H", "quadrupole_coupling_size_MHz": 0.198, "highest_NQR_line_MHz": 0.149}, "H6": {"Vzz_1e21_V_per_m2": 2.77, "asymmetry": 0.03, "isotope": "2H", "quadrupole_coupling_size_MHz": 0.192, "highest_NQR_line_MHz": 0.145}, "H7": {"Vzz_1e21_V_per_m2": 2.85, "asymmetry": 0.03, "isotope": "2H", "quadrupole_coupling_size_MHz": 0.197, "highest_NQR_line_MHz": 0.149}, "H8": {"Vzz_1e21_V_per_m2": 2.67, "asymmetry": 0.06, "isotope": "2H", "quadrupole_coupling_size_MHz": 0.185, "highest_NQR_line_MHz": 0.141}, "H9": {"Vzz_1e21_V_per_m2": 2.9, "asymmetry": 0.04, "isotope": "2H", "quadrupole_coupling_size_MHz": 0.201, "highest_NQR_line_MHz": 0.153}, "H10": {"Vzz_1e21_V_per_m2": 2.89, "asymmetry": 0.04, "isotope": "2H", "quadrupole_coupling_size_MHz": 0.2, "highest_NQR_line_MHz": 0.152}, "H11": {"Vzz_1e21_V_per_m2": 2.91, "asymmetry": 0.06, "isotope": "2H", "quadrupole_coupling_size_MHz": 0.201, "highest_NQR_line_MHz": 0.154}, "H12": {"Vzz_1e21_V_per_m2": 2.71, "asymmetry": 0.07, "isotope": "2H", "quadrupole_coupling_size_MHz": 0.187, "highest_NQR_line_MHz": 0.144}, "H13": {"Vzz_1e21_V_per_m2": 2.87, "asymmetry": 0.04, "isotope": "2H", "quadrupole_coupling_size_MHz": 0.199, "highest_NQR_line_MHz": 0.151}, "H14": {"Vzz_1e21_V_per_m2": 2.66, "asymmetry": 0.08, "isotope": "2H", "quadrupole_coupling_size_MHz": 0.184, "highest_NQR_line_MHz": 0.142}, "H15": {"Vzz_1e21_V_per_m2": 2.79, "asymmetry": 0.06, "isotope": "2H", "quadrupole_coupling_size_MHz": 0.193, "highest_NQR_line_MHz": 0.147}, "O1": {"Vzz_1e21_V_per_m2": 15.5, "asymmetry": 0.35, "Vzz_axis": "at 32° to its shortest bond (to C)", "isotope": "17O", "quadrupole_coupling_size_MHz": 9.62, "highest_NQR_line_MHz": 2.82}, "O2": {"Vzz_1e21_V_per_m2": -14.9, "asymmetry": 0.03, "Vzz_axis": "at 89° to its shortest bond (to C)", "isotope": "17O", "quadrupole_coupling_size_MHz": 9.25, "highest_NQR_line_MHz": 2.78}, "O3": {"Vzz_1e21_V_per_m2": 15.0, "asymmetry": 0.35, "Vzz_axis": "at 33° to its shortest bond (to C)", "isotope": "17O", "quadrupole_coupling_size_MHz": 9.28, "highest_NQR_line_MHz": 2.72}, "O4": {"Vzz_1e21_V_per_m2": -14.3, "asymmetry": 0.06, "Vzz_axis": "at 89° to its shortest bond (to C)", "isotope": "17O", "quadrupole_coupling_size_MHz": 8.87, "highest_NQR_line_MHz": 2.66}}}, "ground_state": {"method": "r²SCAN+rVV10", "program": "dft", "energy_above_hull_meV_per_atom": 224, "magnetic_order": "none"}, "notes_on_the_results": {"notes": ["By Löwdin's projections, O1's p orbital along the axis of Vzz holds 1.27 electrons, and the two across it 1.71 each on average; O2's p orbital along the axis of Vzz holds 1.82 electrons, and the two across it 1.48 each on average; O3's p orbital along the axis of Vzz holds 1.28 electrons, and the two across it 1.70 each on average. These counts move charge from anions to cations, so they compare only between sites with like neighbours, and to about 0.03 electron. In our tests such counts followed large changes of a gradient, but not always those of about 10%.", "Where the asymmetry is near 1, Vzz's sign and axis say little."]}, "run_times": {"this_property": ["r²SCAN+rVV10 single point with electric field gradients (72 atoms, 80 k-points): 47 s on 16 vCPUs (Intel Xeon).", "r²SCAN+rVV10 single point (72 atoms, 80 k-points): 96 s on 16 vCPUs (Intel Xeon).", "Together these used 38 vCPU-minutes."]}}